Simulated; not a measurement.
{"series": "Capture at the (+1/0) level of Al_Si in 4H-SiC, alone and with a neighbouring defect", "what_changes": "the neighbour", "about": "These values are gathered from the members' own records, and the series may have further members that aren't given here. A pair of members is compared in the methods that have both. The methods disagree on it if two put it in opposite orders, each by more than any stated margin, and it's otherwise too close to tell if one is within that margin. Signs are counted likewise. A percentage is null where the mean size is within the margin. Agreement between methods doesn't show that they're right.", "quantities": [{"quantity": "the level above the valence band, in eV", "methods_and_checks": ["DFT, in supercells of 120 to 224 sites, with the screened hybrid HSE06, r²SCAN with 1/ε∞ of exact exchange (DD-r²SCAN), the middle-range hybrid HISS and plain r²SCAN. Each has its own band edges and its own curves, along the line between the two charges' minima. A small v is a vacancy. HSE06's levels passed their lab check, missing 55 measured ones, mostly in Si, Ge and GaN, by 0.13 eV on average (10% of the gap), while HISS's and r²SCAN's failed it. HSE06's differences within a host missed by 0.14 eV, nearly their own mean size, its only three in oxides were about 0.4 eV too shallow, and no gate oxide or silicon nitride was checked."], "members": [{"member": "Al_Si–v_C", "note": "It lies on the hexagonal site of C and the quasi-cubic site of Si. Its own record has further notes.", "HSE06": 1.95, "DD-r²SCAN": 2.04, "HISS": 2.29, "r²SCAN": 1.52}, {"member": "Al_Si–O_C", "note": "It lies on the hexagonal site of C and the quasi-cubic site of Si. Its own record has further notes.", "HSE06": 2.63, "DD-r²SCAN": 2.71, "HISS": 2.96, "r²SCAN": 2.19}, {"member": "Al_Si–O_i", "note": "It lies on the quasi-cubic site of Si. It's outside the gap in r²SCAN.", "HSE06": 0.31, "DD-r²SCAN": 0.32, "HISS": 0.4, "r²SCAN": -0.02}, {"member": "Al_Si–F_C", "note": "It lies on the hexagonal site of Si and the quasi-cubic site of C. +1 is never the stable charge. Its own record has further notes.", "DD-r²SCAN": 1.52, "HISS": 1.69, "r²SCAN": 1.02}, {"member": "Al_Si–Si_C", "note": "It lies on the quasi-cubic site of C and the quasi-cubic site of Si.", "HSE06": 0.72, "DD-r²SCAN": 0.79, "HISS": 0.87, "r²SCAN": 0.38}, {"member": "Al_Si–Cl_C", "note": "It lies on the hexagonal site of C and the hexagonal site of Si. Its own record has further notes.", "HSE06": 2.5, "DD-r²SCAN": 2.68, "HISS": 2.91, "r²SCAN": 2.07}]}, {"quantity": "the mean of the two charges' relaxation energies, in eV", "methods_and_checks": ["DFT, in supercells of 120 to 224 sites, with the screened hybrid HSE06, r²SCAN with 1/ε∞ of exact exchange (DD-r²SCAN), the middle-range hybrid HISS and plain r²SCAN. Each has its own band edges and its own curves, along the line between the two charges' minima. A small v is a vacancy. These missed their lab check: 20 in HSE06, mostly in GaN, were too large by 0.17 eV on average (53% of their mean), as an offset and not a factor, though changes within a host were good to 28%."], "members": [{"member": "Al_Si–v_C", "note": "It lies on the hexagonal site of C and the quasi-cubic site of Si. Its own record has further notes.", "HSE06": 0.45, "DD-r²SCAN": 0.47, "HISS": 0.5, "r²SCAN": 0.43}, {"member": "Al_Si–O_C", "note": "It lies on the hexagonal site of C and the quasi-cubic site of Si. Its own record has further notes.", "HSE06": 0.64, "DD-r²SCAN": 0.76, "HISS": 0.83, "r²SCAN": 0.61}, {"member": "Al_Si–O_i", "note": "It lies on the quasi-cubic site of Si.", "DD-r²SCAN": 0.44, "r²SCAN": 0.34}, {"member": "Al_Si–F_C", "note": "It lies on the hexagonal site of Si and the quasi-cubic site of C. +1 is never the stable charge. Its own record has further notes.", "HSE06": 0.94, "DD-r²SCAN": 0.94, "HISS": 1.06, "r²SCAN": 0.86}, {"member": "Al_Si–Si_C", "note": "It lies on the quasi-cubic site of C and the quasi-cubic site of Si.", "HSE06": 0.48, "DD-r²SCAN": 0.47, "HISS": 0.54, "r²SCAN": 0.4}, {"member": "Al_Si–Cl_C", "note": "It lies on the hexagonal site of C and the hexagonal site of Si. Its own record has further notes.", "HSE06": 0.38, "DD-r²SCAN": 0.44, "HISS": 0.49, "r²SCAN": 0.34}]}, {"quantity": "the classical barrier to capturing an electron, in eV, where the level is in the gap and the curves give one under 2.5", "methods_and_checks": ["DFT, in supercells of 120 to 224 sites, with the screened hybrid HSE06, r²SCAN with 1/ε∞ of exact exchange (DD-r²SCAN), the middle-range hybrid HISS and plain r²SCAN. Each has its own band edges and its own curves, along the line between the two charges' minima. A small v is a vacancy. These missed their lab check: half of 16 in HSE06 were 0.12 to 2.3 eV where the measured activation energy is under 0.09, so a high one doesn't show that the real capture is slow."], "members": [{"member": "Al_Si–v_C", "note": "It lies on the hexagonal site of C and the quasi-cubic site of Si. Its own record has further notes. HSE06's, DD-r²SCAN's, HISS's and r²SCAN's rest on an extended curve."}, {"member": "Al_Si–O_C", "note": "It lies on the hexagonal site of C and the quasi-cubic site of Si. Its own record has further notes. HISS's rests on an extended curve. In HSE06 and DD-r²SCAN the carrier moves to other atoms on the way to the conduction band, and the curves follow it.", "HSE06": 0.01, "DD-r²SCAN": 0.08, "HISS": 0.01, "r²SCAN": 0.0}, {"member": "Al_Si–O_i", "note": "It lies on the quasi-cubic site of Si. HSE06's is over 2.5."}, {"member": "Al_Si–F_C", "note": "It lies on the hexagonal site of Si and the quasi-cubic site of C. +1 is never the stable charge. Its own record has further notes. HSE06's is not found, as the level stops moving."}, {"member": "Al_Si–Si_C", "note": "It lies on the quasi-cubic site of C and the quasi-cubic site of Si. HSE06's is over 2.5."}, {"member": "Al_Si–Cl_C", "note": "It lies on the hexagonal site of C and the hexagonal site of Si. Its own record has further notes. HSE06's is not found, as the level stops moving."}]}, {"quantity": "the classical barrier to capturing a hole, in eV, where the level is in the gap and the curves give one under 2.5", "methods_and_checks": ["DFT, in supercells of 120 to 224 sites, with the screened hybrid HSE06, r²SCAN with 1/ε∞ of exact exchange (DD-r²SCAN), the middle-range hybrid HISS and plain r²SCAN. Each has its own band edges and its own curves, along the line between the two charges' minima. A small v is a vacancy. These missed their lab check: half of 16 in HSE06 were 0.12 to 2.3 eV where the measured activation energy is under 0.09, so a high one doesn't show that the real capture is slow."], "members": [{"member": "Al_Si–v_C", "note": "It lies on the hexagonal site of C and the quasi-cubic site of Si. Its own record has further notes."}, {"member": "Al_Si–O_C", "note": "It lies on the hexagonal site of C and the quasi-cubic site of Si. Its own record has further notes. HSE06's is over 2.5."}, {"member": "Al_Si–O_i", "note": "It lies on the quasi-cubic site of Si.", "HSE06": 0.01, "DD-r²SCAN": 0.01, "HISS": 0.01}, {"member": "Al_Si–F_C", "note": "It lies on the hexagonal site of Si and the quasi-cubic site of C. +1 is never the stable charge. Its own record has further notes. HSE06's, DD-r²SCAN's and HISS's rest on an extended curve.", "HSE06": 0.02, "DD-r²SCAN": 0.05, "HISS": 0.05, "r²SCAN": 0.0}, {"member": "Al_Si–Si_C", "note": "It lies on the quasi-cubic site of C and the quasi-cubic site of Si.", "HSE06": 0.05, "DD-r²SCAN": 0.09, "HISS": 0.08, "r²SCAN": 0.0}, {"member": "Al_Si–Cl_C", "note": "It lies on the hexagonal site of C and the hexagonal site of Si. Its own record has further notes. HSE06's, DD-r²SCAN's, HISS's and r²SCAN's rest on an extended curve."}]}]}